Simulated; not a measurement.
{"formula": "SrLa3Ni", "space_group": "Pm-3m", "property": "Bader charges", "method": {"name": "r²SCAN, with Bader's analysis of the density", "program": "our DFT code", "known_error": "In our tests on over 100 crystals, our DFT code's and VASP's mean charges of an element differed by 0.01 e in the median, and by about 0.3 e at most, in perchlorates, where our DFT code's match a calculation with all the electrons."}, "notes": ["A Bader charge is not an oxidation state: in a salt it's usually smaller, and in an alloy it also counts how the atoms share the space.", "Our own script averages the atoms' charges, and gives any maximum of the density on a bond between two like atoms of a non-metal or metalloid to those atoms.", "Electrons between the atoms, as in an electride, count as an atom's unless the density has a maximum there.", "The remaining notes are on the crystal's structure and ground state.", "r²SCAN can give a metal moments that are too large, or that the real one lacks, and can choose the wrong order."], "structure": {"cell": {"a": 5.719}, "sites": [["Sr", "1a", 0, 0, 0], ["La", "3c", 0, 0.5, 0.5], ["Ni", "1b", 0.5, 0.5, 0.5]], "relaxed_in": "r²SCAN", "starting_structure": "a calculated one from the Alexandria database"}, "values": {"mean_charges_e": {"Sr": 0.84, "La": 0.35, "Ni": -1.9}, "mean_basin_volumes_Å3": {"Sr": 29.9, "La": 41.9, "Ni": 31.4}}, "ground_state": {"method": "r²SCAN", "program": "our DFT code", "energy_above_hull_meV_per_atom": 139, "magnetic_order": "ferromagnetic", "kind_of_order_is_decided_in_this_method": false}, "run_times": {"this_property": ["Our DFT code, r²SCAN single point with Bader charges (5 atoms, 500 k-points, spin-polarised): 5.8 min on 4 vCPUs (Intel Xeon)."]}}